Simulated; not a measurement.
{"material": "amorphous SiO₂/largely crystalline HfO₂ with an oxide layer of 75% P and 25% Ti", "family": "dipole layers between amorphous silica and largely crystalline hafnia", "design": {"dopant": "P", "codopant": "Ti", "share": 25}, "added_cations_1e14_per_cm2": {"P": 5.44, "Ti": 1.81}, "method": "Learned potentials made this structure. NEP89 quenched the two films, and PET-MAD relaxed them, and then, with every mass set to 25 u, melted the middle of the stack at 5000 K, held it at 3200 K for 4.5 ps, cooled it to 1400 K in 9 ps and then to 100 K, and relaxed it. r²SCAN at 500 eV (PAW, Γ point, dipole correction) then relaxed it for up to 12 steps, towards 0.12 eV/Å. Atoms tagged 0 stayed where the potentials put them, and those tagged 2 moved as one body. The undoped stacks' and crystalline oxides' values were calculated beforehand in the DFT code, with the same PAW files. A threshold shift is the vacuum step of a blank, which is the same stack with a layer of HfO₂, less this stack's. Each film's order is measured by the strongest Bragg peak of its outermost 12 cations, which is 1 in a perfect crystal. With only that many atoms, even a glass has a sizeable peak by chance. They are mostly atoms that are held during the melt, so either film can be less ordered nearer the layer. A cell counts only if a chain of bonds to oxygen joins the silica to the hafnia. By our own rule, a bond is within 1.25 times the sum of two covalent radii, or 3.1 Å for Ag, Cd, Hg, Tl, Pb, Bi and Po. This test wasn't applied to the blank's cells, or to those of the check against measurements. In trials with P alone, no chain of bonds joined the silica to the hafnia in 3 of 16 cells. The shift of such a cell is that of two separate faces with the oxide between them, and not of a bonded gate stack.", "check_against_measurements": "This method missed its check: for six elements, differences between mean shifts were 0.32 V off, where 0.25 was allowed and predicting no change gives 0.44. That supports a large change's direction, and not its size. The other quantities are unchecked. No measured shift was compared for P. Measured with Ti alone, in other stacks: about +0.25 V for 1 nm of its oxide (Maeng et al., Applied Physics Letters 96, 082905, 2010).", "limits": "There is no silicon channel, gate metal or fixed charge, and the layer was put at the interface by hand. The potentials have no explicit long-range electrostatics. PET-MAD's energies favour large dipoles more than r²SCAN's do, so it probably exaggerates differences between layers. The slab's free faces can set its gap. The melt's height is fixed by an assumed volume for each oxide, which the added thickness mostly repeats.", "zero_of_the_shifts": "The blank only adds HfO₂ to HfO₂, which should shift nothing, yet its vacuum step lies 0.26 ± 0.05 V from that of the stack with no layer, for an unknown cause. So the zero of these shifts is unsure by about that much, and those from the blank were mostly more negative than the measured ones.", "threshold_shift_of_all_cells_V": {"mean": -0.419, "standard_error": 0.09, "cells": 112, "mean_from_the_stack_with_no_layer": -0.178}, "r2SCAN": {"vacuum_step_hafnia_less_silica_eV": 0.19, "slab_gap_eV": 2.65, "highest_filled_state_shares": {"Si": 0.0, "O": 0.93, "Hf": 0.06, "P": 0.0, "Ti": 0.0}, "lowest_empty_state_shares": {"Si": 0.5, "O": 0.49, "Hf": 0.0, "P": 0.0, "Ti": 0.0}, "threshold_shift_V": -2.107, "largest_force_left_eV_per_angstrom": 0.064, "dopants": {"P": {"effective_coordination_number": 3.89, "oxygen_bond_angstrom": 1.537, "share_of_its_oxygens_on_Si": 0.04, "share_of_its_oxygens_on_Hf": 0.74}, "Ti": {"effective_coordination_number": 4.18, "oxygen_bond_angstrom": 1.85, "share_of_its_oxygens_on_Si": 0.12, "share_of_its_oxygens_on_Hf": 0.38}}, "strongest_Bragg_peak_of_the_outermost": {"Hf": 1.0, "Si": 0.51}, "fewest_bonds_to_cut_to_part_the_films": 3, "Si_O_Si_bridges": 46, "oxygens_on_one_Si": 3, "O_O_bonds": 0}, "structure_from_the_learned_potentials": {"cell_angstrom": [10.5, 10.5, 30.0], "elements": "Si Si O O Si O Si O O O O O Si O O O Si O O O O Si O O Si O O O O O Si O O O O O O Si O O Si O O O Si O O O O O O Si O Si O O O Si O Si Si O Si Si Si Si Si O Si O Si O O O O Hf O Hf O O Hf O O Hf Hf Hf O Hf Hf O Hf O O O O O O O O Hf Hf O O O Hf Hf O Hf O O O O O Hf O O Hf Hf O O O Hf O O O O O Hf O O O Hf Hf O O O O Hf Hf Hf O O O O P O P O O P Ti P O Ti O O O P O O O P O O O O O O O O O", "tags": "111011001010100101001111001110011000111011100111001000000111101000000110222122221111121121111222212122212212221121122211112111211122212211212121111111111111111111111111111", "positions_angstrom": [[9.296, 7.566, 11.541], [1.579, 3.104, 11.477], [9.42, 7.906, 9.962], [8.092, 8.083, 7.814], [0.177, 2.693, 9.113], [8.772, 6.039, 11.533], [3.524, 4.917, 7.839], [3.116, 3.634, 6.895], [2.391, 9.102, 10.595], [4.098, 6.416, 5.347], [4.106, 6.142, 11.469], [0.769, 2.7, 5.918], [1.17, 9.122, 11.566], [2.774, 8.664, 6.317], [2.64, 6.227, 7.48], [7.355, 1.414, 9.969], [5.498, 5.743, 5.98], [0.573, 3.718, 10.319], [1.29, 6.825, 5.392], [4.812, 10.078, 5.911], [5.923, 8.002, 12.043], [3.752, 4.631, 11.022], [2.446, 4.364, 11.947], [4.421, 0.286, 10.768], [6.309, 0.128, 6.106], [5.06, 5.32, 7.486], [6.367, 10.291, 13.194], [4.708, 8.168, 9.839], [3.393, 4.638, 9.426], [6.863, 2.955, 7.549], [2.055, 2.389, 6.874], [5.02, 2.05, 9.052], [0.589, 10.432, 12.156], [10.346, 6.828, 7.733], [1.585, 2.335, 8.432], [8.13, 5.674, 8.827], [8.904, 1.5, 12.338], [8.55, 2.075, 10.84], [3.824, 9.666, 14.928], [6.619, 6.899, 5.923], [10.361, 1.156, 13.045], [9.868, 1.588, 9.983], [6.359, 5.895, 10.517], [3.594, 10.123, 8.346], [2.75, 7.057, 6.086], [0.801, 2.428, 12.719], [8.135, 3.677, 10.753], [8.425, 8.634, 12.357], [6.418, 1.572, 5.346], [9.166, 7.465, 5.492], [5.55, 5.334, 14.768], [3.431, 10.082, 6.74], [10.021, 4.987, 5.981], [7.791, 7.989, 6.206], [2.642, 0.963, 6.376], [6.151, 4.342, 5.372], [6.517, 0.387, 7.691], [5.306, 7.073, 10.931], [0.404, 7.797, 11.968], [3.862, 9.561, 9.85], [4.228, 1.926, 10.468], [9.66, 3.036, 7.901], [7.84, 5.24, 10.415], [9.029, 7.041, 8.653], [10.364, 6.546, 6.122], [6.956, 3.012, 5.916], [6.589, 1.735, 8.576], [8.534, 3.008, 5.519], [9.867, 3.431, 6.327], [2.605, 2.019, 10.778], [6.913, 8.8, 13.039], [7.341, 9.453, 5.653], [5.974, 7.456, 24.648], [8.366, 9.205, 22.64], [3.166, 0.455, 24.595], [5.375, 7.5, 19.037], [5.645, 2.206, 22.837], [9.783, 0.452, 23.126], [5.973, 0.456, 24.648], [3.117, 9.207, 22.638], [7.559, 10.331, 17.307], [1.309, 2.303, 19.087], [5.022, 7.574, 16.766], [2.894, 2.201, 20.468], [3.203, 8.81, 16.635], [7.118, 9.205, 24.225], [1.754, 7.387, 20.968], [0.203, 3.993, 19.183], [4.532, 7.456, 23.121], [6.632, 8.951, 18.672], [2.914, 9.318, 20.524], [1.673, 4.153, 20.581], [8.174, 1.635, 16.588], [5.645, 5.705, 22.836], [3.116, 2.207, 22.639], [0.724, 0.452, 24.651], [3.116, 5.709, 22.639], [6.08, 1.034, 18.244], [8.414, 3.956, 24.6], [7.853, 5.405, 20.612], [1.869, 5.703, 24.226], [5.973, 3.957, 24.649], [0.394, 9.204, 22.838], [1.46, 4.661, 17.613], [7.119, 5.705, 24.226], [1.869, 2.203, 24.226], [6.262, 10.138, 15.905], [7.118, 2.204, 24.226], [0.724, 3.954, 24.654], [3.164, 3.955, 24.594], [9.702, 7.707, 20.886], [4.357, 7.359, 20.898], [8.366, 2.207, 22.641], [5.165, 0.556, 14.633], [3.614, 8.543, 18.771], [3.166, 7.456, 24.597], [9.782, 7.453, 23.126], [4.533, 3.956, 23.122], [4.106, 0.419, 20.978], [8.926, 9.925, 18.824], [4.16, 3.956, 21.036], [3.065, 5.554, 20.592], [0.394, 5.703, 22.839], [9.526, 4.193, 20.964], [0.86, 8.867, 19.314], [0.394, 6.281, 19.231], [0.393, 2.204, 22.841], [7.949, 2.053, 20.628], [6.891, 3.754, 20.692], [1.699, 0.417, 20.536], [0.726, 7.453, 24.651], [1.87, 9.202, 24.225], [9.782, 3.953, 23.127], [9.303, 2.3, 19.138], [8.415, 7.456, 24.6], [8.415, 0.454, 24.598], [6.925, 0.397, 20.769], [7.931, 9.253, 20.45], [4.533, 0.457, 23.123], [0.101, 0.625, 19.238], [5.644, 9.206, 22.835], [9.52, 0.47, 21.042], [8.366, 5.708, 22.641], [7.046, 7.319, 20.538], [7.45, 5.168, 17.71], [10.438, 0.653, 14.572], [4.653, 1.336, 17.81], [4.741, 3.318, 11.222], [1.248, 9.3, 15.825], [7.87, 2.949, 15.899], [4.873, 3.583, 15.237], [0.509, 7.543, 20.031], [3.591, 4.556, 16.34], [6.158, 6.797, 15.544], [4.041, 2.308, 18.809], [3.717, 0.147, 17.563], [6.932, 7.917, 14.383], [2.721, 5.44, 17.253], [7.009, 3.804, 17.104], [9.01, 3.765, 15.479], [8.685, 5.028, 18.607], [0.052, 10.248, 15.952], [6.352, 5.619, 18.687], [4.305, 2.497, 14.011], [6.694, 2.745, 14.906], [2.453, 6.826, 16.633], [7.616, 6.216, 16.617], [3.537, 5.734, 18.595], [9.182, 9.593, 16.06], [4.728, 1.997, 16.397], [0.334, 0.665, 17.132]]}, "structure_after_r2SCAN": {"cell_angstrom": [10.5, 10.5, 30.0], "elements": "Si Si O O Si O Si O O O O O Si O O O Si O O O O Si O O Si O O O O O Si O O O O O O Si O O Si O O O Si O O O O O O Si O Si O O O Si O Si Si O Si Si Si Si Si O Si O Si O O O O Hf O Hf O O Hf O O Hf Hf Hf O Hf Hf O Hf O O O O O O O O Hf Hf O O O Hf Hf O Hf O O O O O Hf O O Hf Hf O O O Hf O O O O O Hf O O O Hf Hf O O O O Hf Hf Hf O O O O P O P O O P Ti P O Ti O O O P O O O P O O O O O O O O O", "tags": "111011001010100101001111001110011000111011100111001000000111101000000110222122221111121121111222212122212212221121122211112111211122212211212121111111111111111111111111111", "positions_angstrom": [[9.324, 7.589, 11.523], [1.602, 3.137, 11.458], [9.444, 7.91, 9.938], [8.092, 8.083, 7.814], [0.18, 2.704, 9.115], [8.757, 6.075, 11.518], [3.524, 4.917, 7.839], [3.116, 3.634, 6.895], [2.431, 9.121, 10.604], [4.098, 6.416, 5.347], [4.128, 6.172, 11.444], [0.769, 2.7, 5.918], [1.202, 9.134, 11.568], [2.774, 8.664, 6.317], [2.64, 6.227, 7.48], [7.35, 1.424, 9.96], [5.498, 5.743, 5.98], [0.595, 3.742, 10.293], [1.29, 6.825, 5.392], [4.812, 10.078, 5.911], [5.994, 8.053, 11.906], [3.778, 4.657, 11.009], [2.472, 4.391, 11.928], [4.448, 0.307, 10.744], [6.309, 0.128, 6.106], [5.06, 5.32, 7.486], [6.391, 10.367, 13.01], [4.71, 8.168, 9.772], [3.386, 4.651, 9.416], [6.863, 2.955, 7.549], [2.055, 2.389, 6.874], [5.016, 2.056, 9.02], [0.582, 10.467, 12.046], [10.346, 6.828, 7.733], [1.585, 2.335, 8.432], [8.13, 5.674, 8.827], [8.897, 1.518, 12.307], [8.544, 2.093, 10.824], [3.816, 9.69, 14.693], [6.619, 6.899, 5.923], [10.366, 1.18, 12.966], [9.862, 1.606, 9.966], [6.347, 5.879, 10.471], [3.594, 10.123, 8.346], [2.75, 7.057, 6.086], [0.801, 2.456, 12.667], [8.144, 3.691, 10.725], [8.477, 8.714, 12.276], [6.418, 1.572, 5.346], [9.166, 7.465, 5.492], [5.56, 5.332, 14.489], [3.431, 10.082, 6.74], [10.021, 4.987, 5.981], [7.791, 7.989, 6.206], [2.642, 0.963, 6.376], [6.151, 4.342, 5.372], [6.517, 0.387, 7.691], [5.324, 7.085, 10.871], [0.43, 7.808, 11.949], [3.88, 9.568, 9.849], [4.24, 1.946, 10.451], [9.66, 3.036, 7.901], [7.839, 5.252, 10.417], [9.029, 7.041, 8.653], [10.364, 6.546, 6.122], [6.956, 3.012, 5.916], [6.589, 1.735, 8.576], [8.534, 3.008, 5.519], [9.867, 3.431, 6.327], [2.626, 2.049, 10.758], [6.95, 8.881, 12.913], [7.341, 9.453, 5.653], [5.973, 7.508, 24.39], [8.365, 9.257, 22.383], [3.165, 0.507, 24.338], [5.388, 7.524, 18.785], [5.644, 2.258, 22.579], [9.782, 0.504, 22.868], [5.972, 0.508, 24.391], [3.116, 9.258, 22.381], [7.553, 10.392, 17.094], [1.302, 2.334, 18.863], [5.033, 7.579, 16.52], [2.89, 2.252, 20.227], [3.218, 8.821, 16.416], [7.117, 9.257, 23.968], [1.744, 7.457, 20.73], [0.201, 4.018, 18.937], [4.531, 7.507, 22.864], [6.598, 9.017, 18.425], [2.931, 9.366, 20.275], [1.666, 4.198, 20.327], [8.209, 1.667, 16.281], [5.644, 5.757, 22.578], [3.115, 2.258, 22.381], [0.723, 0.504, 24.394], [3.115, 5.76, 22.382], [6.102, 1.148, 17.989], [8.413, 4.008, 24.342], [7.871, 5.451, 20.359], [1.868, 5.754, 23.969], [5.972, 4.008, 24.392], [0.393, 9.256, 22.581], [1.445, 4.686, 17.345], [7.118, 5.756, 23.969], [1.868, 2.255, 23.968], [6.246, 10.176, 15.7], [7.117, 2.256, 23.969], [0.723, 4.005, 24.396], [3.164, 4.007, 24.337], [9.697, 7.759, 20.617], [4.355, 7.404, 20.631], [8.365, 2.258, 22.384], [5.148, 0.604, 14.445], [3.613, 8.554, 18.505], [3.165, 7.508, 24.34], [9.781, 7.505, 22.869], [4.532, 4.008, 22.864], [4.113, 0.462, 20.708], [8.909, 9.971, 18.596], [4.147, 4.018, 20.774], [3.042, 5.603, 20.344], [0.393, 5.755, 22.582], [9.527, 4.233, 20.704], [0.849, 8.907, 19.037], [0.414, 6.321, 18.993], [0.392, 2.256, 22.584], [7.945, 2.104, 20.378], [6.898, 3.82, 20.431], [1.703, 0.447, 20.311], [0.725, 7.505, 24.393], [1.87, 9.254, 23.968], [9.781, 4.005, 22.87], [9.292, 2.335, 18.879], [8.414, 7.508, 24.343], [8.414, 0.506, 24.341], [6.918, 0.453, 20.513], [7.914, 9.304, 20.216], [4.532, 0.509, 22.866], [0.104, 0.655, 19.03], [5.643, 9.258, 22.578], [9.501, 0.52, 20.794], [8.365, 5.759, 22.384], [7.039, 7.348, 20.258], [7.476, 5.189, 17.42], [10.469, 0.65, 14.459], [4.654, 1.394, 17.576], [4.774, 3.348, 11.169], [1.248, 9.267, 15.629], [7.838, 2.942, 15.557], [4.812, 3.611, 14.974], [0.514, 7.596, 19.777], [3.567, 4.592, 16.07], [6.152, 6.793, 15.308], [4.02, 2.365, 18.556], [3.761, 0.172, 17.348], [6.95, 7.982, 14.238], [2.705, 5.469, 17.002], [7.053, 3.832, 16.781], [8.922, 3.742, 14.985], [8.706, 5.049, 18.318], [0.062, 10.214, 15.796], [6.36, 5.642, 18.368], [4.213, 2.525, 13.766], [6.607, 2.677, 14.646], [2.45, 6.847, 16.366], [7.652, 6.232, 16.324], [3.523, 5.751, 18.331], [9.189, 9.577, 15.882], [4.681, 2.036, 16.153], [0.368, 0.64, 16.954]]}, "notes_on_the_results": {"note": "This is one small cell. Its step scatters from cell to cell by 0.6 to 1.2 V, depending on the layer, so only the mean of many is a prediction. A state's shares are as the DFT code divides it among the atoms, and another division would give other shares. In 32 of the 112 cells in the mean, cutting 3 bonds or fewer would part the two films. The other 80 have a mean shift of −0.44 ± 0.11 V."}, "run_times": ["melt and quench of 2 cells with the learned potential PET-MAD, 64 runs (171 atoms): 2,286 to 6,537 s each on 4 vCPUs (AMD EPYC, Intel Xeon).", "r²SCAN relaxation, 127 runs (171 atoms): 95 to 1,172 s each on 16 vCPUs (AMD EPYC, Intel Xeon).", "HSE06 single point, 3 runs (171 atoms): 509 to 821 s each on 16 vCPUs (AMD EPYC, Intel Xeon)."]}